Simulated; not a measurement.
{"formula": "TiCoSb", "space_group": "F-43m", "property": "point defect", "of": {"defect": "Te on Sb's site"}, "method": {"name": "DD-RSH-CAM supercell at one k-point, with the atoms held where r²SCAN left them after a search in PBEsol, and corrected for its size", "program": "VASP 6.6.1, with our DFT code for the band gap and the permittivities, and pydefect 0.10.1 for the correction", "known_error": "Seventeen donors' levels were 0.19 eV from measured ones on average, but the six deeper than 0.1 eV were 0.4 off and the worst 1.7."}, "notes": ["Charges from +1 to −1 were calculated, in a supercell of 48 atoms whose images lie 10.1 Å apart. There, at one mean-value k-point, away from Γ, VASP relaxed eight defect structures with PBEsol, and then, with r²SCAN, the best at each charge that the defect held. A relaxation stops, often at its first step in the second functional, once it is predicted to gain under 4 meV more in the first or 8 meV in the second, and that gain is counted. One that runs out of steps may have up to 50 meV left. The size correction (after Kumagai and Oba) uses a static permittivity of 29.", "Only the nearest neighbours are listed, so longer bonds may be left out.", "The remaining notes are on the crystal's structure and ground state.", "The gap in r²SCAN is typically 20 to 30% too narrow, by our tests."], "caution": "Some of these results are doubtful; see the notes after them.", "values": {"host_band_gap_eV": 0.99, "stable_charges": null, "transition_levels": [{"charges": "+1/0", "above_valence_band_eV": null, "below_conduction_band_eV": null}]}, "structure": {"cell": {"a": 5.853}, "sites": [["Ti", "4a", 0, 0, 0], ["Co", "4c", 0.25, 0.25, 0.25], ["Sb", "4b", 0.5, 0.5, 0.5]], "relaxed_in": "r²SCAN", "starting_structure": "a calculated one from the Materials Project"}, "ground_state": {"method": "r²SCAN", "program": "our DFT code", "energy_above_hull_meV_per_atom": 0, "magnetic_order": "none"}, "notes_on_the_results": {"notes": ["VASP then ran DD-RSH-CAM on two of the defect's structures and on the perfect cell, with the atoms held. Those are the states that were stable in r²SCAN or might become so, and the hybrid hasn't tested any other charge. The valence-band top is the perfect cell's highest level, moved by r²SCAN's step from its k-point to the true top, and the gap of 1.0 eV is DD-RSH-CAM's by our DFT code. These values leave out spin–orbit coupling, which narrows the ground state's gap by 0.02 eV. DD-RSH-CAM's share of exact exchange falls from 100% at short range to 5% at long range, which is the inverse of the crystal's electronic permittivity, and is half way between at 0.3 Å. Where a band edge is made of d levels whose shell isn't full, DD-RSH-CAM's gap can be far too wide: by 1 to 3 eV in the monoxides from MnO to NiO (Liu et al., 2020, J. Phys.: Condens. Matter 32, 015502). In our tests it is 0.7 eV too wide in TiO₂, whose shell is empty, and in LiCoO₂, whose cobalt has no moment, it is 6.5 eV where HSE06 gives 4.2.", "In a hybrid, at least one of this crystal's defects came out stable throughout the gap with its spin spread over many atoms. So the host's own atoms probably take moments in any cell that has spin, which then lies far too low beside those that were run without it. No charge or level here is settled.", "As the Fermi level rises through the gap, the defect's charge seems to go from +1 to 0. (+1/0) came out shallow: no deeper state of its electron was found, and a hydrogen-like model with a calculated band mass of 2 free-electron masses binds it by roughly 0.032 eV. No negative state was found to be stable in the gap.", "Counting from the valence-band top, the study from r²SCAN's energies, in HSE06's gap of 1.4 eV, has (+1/0) shallow, about 0.032 eV from the conduction-band bottom by a hydrogen-like model.", "At a charge of +1, it has 4 Co at 2.51 Å and 6 Ti at 2.95 Å, where Sb had 4 Co at 2.53 Å and 6 Ti at 2.93 Å.", "In DD-RSH-CAM some of the charge is in a band at a charge of 0, so that state is left out.", "This method can miss carriers that trap themselves on low-spin Co in its oxides, so it may miss one on Co here, and a shallow level may in truth be deep. At a charge of −1 the extra electrons spread widely from each of the search's usual starting structures that settled in PBEsol, whose conduction band lies too low. So four distorted starting structures were relaxed again at a k-point where that band lies 0.17 eV higher. None gave a settled structure with those electrons localised in the gap. A DX centre isn't ruled out.", "These further numbers aren't settled. A state at a charge of 0 isn't counted, since some of the charge is in a band. If it is counted, then by DD-RSH-CAM's own states, at +1 and 0, (+1/0) lies 15.27 eV inside the valence band, and the charge is 0 throughout the gap. A level so far inside a band says little of the defect, since one of its two states is then far from the lowest at its charge. The energy of so spread a hole depends on the cell. At its one k-point, the perfect crystal's highest filled level lies 0.21 eV below the valence-band top, and the hole gains up to 0.11 eV by exchange with itself."]}, "run_times": {"this_property": ["Our DFT code, r²SCAN DFPT permittivity and Born charges with their ground state (3 atoms, 7×7×7 k-mesh, further k-points of its own for the field's response): 6 s on 4 vCPUs (Intel Xeon 6975P-C).", "Our DFT code, RPA@r²SCAN dielectric matrix at one q-point with its ground state (3 atoms, 2×2×2 k-mesh, 450 empty bands, 150 eV screening cutoff): 4 s on 4 vCPUs (AMD EPYC).", "Our DFT code, DD-RSH-CAM single point (3 atoms, 7×7×7 k-mesh): 20 s on 16 vCPUs (AMD EPYC).", "Our DFT code, DD-RSH-CAM's screened stand-in single point with band energies (3 atoms, 7×7×7 k-mesh, bands at 5 k-points): 39 s on 16 vCPUs (AMD EPYC).", "Our DFT code, r²SCAN single point (3 atoms, 6×6×6 k-mesh): 4 s on 4 vCPUs (Intel Xeon 6975P-C).", "Our DFT code, HSE06 single point with band energies (3 atoms, 7×7×7 k-mesh, bands at 5 k-points): 44 s on 16 vCPUs (AMD EPYC).", "Our DFT code, r²SCAN single point with band energies (3 atoms, 7×7×7 k-mesh, bands at 4 k-points): 5 s on 4 vCPUs (AMD EPYC).", "Our DFT code, r²SCAN DFPT Γ-point phonons, permittivity and Born charges with their ground state (3 atoms, 7×7×7 k-mesh, further k-points of its own for the field's response): 8 s on 4 vCPUs (AMD EPYC).", "pydefect, finite-size charge corrections, 8 runs: 2 to 3 s each on 4 vCPUs (AMD EPYC), summing to 23 s.", "Its runs, timed or not, include those on the perfect crystal, and the semilocal search for the defect's structures."]}}